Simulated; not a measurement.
{"formula": "K2CuGa3Se6", "space_group": "C2/c", "property": "the gap and the moments in a hybrid functional", "method": {"name": "a hybrid functional, starting from the crystal as relaxed in r²SCAN+rVV10", "program": "dft", "settings": {"hybrid": "B3LYP"}, "run_in": "B3LYP", "as_run": ["The DFT code calculated the crystal as relaxed in r²SCAN+rVV10, with no atom moved, in B3LYP, which has 20% exact exchange at every range, with parameters fitted to molecules."], "in_general": "Bands and any moments are made self-consistent in the hybrid from the ground state's magnetic order, with atoms held and without spin–orbit coupling. The less a crystal screens, the more exact exchange it needs. In our tests against 125 nonmagnetic solids' measured gaps, HSE06 was mostly nearer where PBE0 gave under 5 eV, which averaged 0.5 too wide. PBE0 was nearer above. Beyond 6.5 eV both fell short. The DFT code gives the levels and the moments, and our own scripts find the band edges among them."}, "notes": ["The DFT code calculated the crystal as relaxed in r²SCAN+rVV10, with no atom moved, in B3LYP, which has 20% exact exchange at every range, with parameters fitted to molecules."], "structure": {"cell": {"a": 10.986, "b": 11.01, "c": 20.649, "beta": 97.7}, "sites": [["K", "8f", 0.0861, 0.1924, 0.0811], ["K", "8f", 0.1706, 0.4331, 0.4187], ["Cu", "8f", 0.2505, 0.3129, 0.2501], ["Ga", "4e", 0, 0.0576, 0.25], ["Ga", "4e", 0, 0.5679, 0.25], ["Ga", "8f", 0.0336, 0.1874, 0.8817], ["Ga", "8f", 0.2173, 0.437, 0.6192], ["Se", "8f", 0.0867, 0.3003, 0.5484], ["Se", "8f", 0.1008, 0.4336, 0.1814], ["Se", "8f", 0.114, 0.0569, 0.6798], ["Se", "8f", 0.1349, 0.1922, 0.3186], ["Se", "8f", 0.1497, 0.3177, 0.82], ["Se", "8f", 0.1887, 0.0741, 0.9518]], "relaxed_in": "r²SCAN+rVV10", "starting_structure": "a measured one from the Crystallography Open Database"}, "values": {"band_gap_by_B3LYP_in_eV": 2.66}, "notes_on_the_results": {"notes": ["Band gap (B3LYP): 2.66 eV, direct, at Γ. r²SCAN+rVV10's own gap is 1.66 eV, and direct."]}, "run_times": {"this_calculation": ["B3LYP single point with band energies (48 atoms, 9 k-points, bands at 1 k-point): 97 s on 32 vCPUs (AMD EPYC)."]}}